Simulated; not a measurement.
{"formula": "Al2S3", "space_group": "R-3c", "property": "surface energy and band edges", "of": {"face": "(0 0 0 1)", "termination": "Al, with 3 S at 1.11 Å beneath it as cut"}, "method": {"name": "r²SCAN on a slab, with HSE06 for the band edges that are marked so", "program": "dft", "known_error": "In our tests on ten faces, ionisation energies were on average 0.4 eV off in HSE06 and 0.8 in r²SCAN, and up to 1.1 and 1.7 too low (MgO), and seven faces' affinities 0.3 and 0.4 eV off on average, and up to 0.9 and 1.2; the surface energy is untested."}, "notes": ["The band edges are the crystal's own, and leave out the face's states in the gap.", "The cut breaks 19.0 Al–S (2.46 Å) bonds per nm², for the two new faces together.", "The slab is bare and stoichiometric. A learned potential (PET-OMat) chose its cut and starting positions, from which r²SCAN relaxed it, with its middle held. A reconstruction may have been missed.", "The remaining notes are on the crystal's structure and ground state.", "A real form can lie above another if it is made at high pressure or temperature. DFT can also misrank two forms, as r²SCAN puts rutile above anatase, and hcp Co above bcc.", "The gap in r²SCAN is typically 20 to 30% too narrow, by our tests."], "caution": "Some of these results are doubtful; see the notes after them.", "structure": {"cell": {"a": 6.04, "c": 16.372}, "sites": [["Al", "12c", 0, 0, 0.1514], ["S", "18e", 0.3066, 0, 0.25]], "relaxed_in": "r²SCAN", "starting_structure": "a calculated one from the Materials Project", "slab": {"atoms": 40, "thickness_A": 21.8, "surface_cell": {"a": 6.04, "b": 6.04, "gamma": 120.0}}}, "values": {"surface_energy_J_per_m2": 0.31, "ionisation_energy_eV": 7.39, "electron_affinity_eV": 4.51, "ionisation_energy_hse06_eV": 7.72, "electron_affinity_hse06_eV": 4.35, "gap_at_face_eV": 2.42, "empty_surface_states_below_conduction_bottom_eV": 0.46, "tensile_surface_stress_averaged_over_directions_N_per_m": 0.1, "outer_atoms_move_out_from_slab_middle_A": {"Al": -1.86}}, "ground_state": {"method": "r²SCAN", "program": "dft", "energy_above_hull_meV_per_atom": 38, "magnetic_order": "none"}, "notes_on_the_results": {"notes": ["Relaxing moves Al atoms by up to 1.9 Å, so the values are of a face that has rearranged, and may no longer end as it was cut.", "The remaining notes are on the crystal's structure and ground state.", "The crystal lies 38 meV per atom above another structure of this formula, one from the Materials Project in space group I4_1/amd."]}, "run_times": {"this_property": ["The learned potential PET-OMat, first guess at the structure, which DFT may not use (10 atoms): 9 s on 4 vCPUs (Intel Xeon).", "The learned potential PET-OMat, screening and relaxations of candidate slabs, 3 runs (at most 128 atoms): from 51 s (1 face) to 6.3 min (13 faces) on 16 vCPUs (AMD EPYC), summing to 8.1 min.", "r²SCAN relaxation in a fixed cell (30 atoms, 9 k-points, cell with vacuum, 7 steps): 24 s on 4 vCPUs (Intel Xeon 6975P-C).", "r²SCAN relaxation in a fixed cell, 5 runs (9 k-points, cell with vacuum): from 6 s (30 atoms, 6 steps) to 25 s (50 atoms, 4 steps) on 16 vCPUs, summing to 60 s.", "r²SCAN single point, 8 runs: from 5 s (10 atoms, 80 k-points) to 40 s (30 atoms, 16 k-points, cell with vacuum) on 4 vCPUs, summing to 2.0 min.", "r²SCAN single point, 4 runs (16 k-points, cell with vacuum): from 6 s (40 atoms) to 32 s (50 atoms) on 16 vCPUs, summing to 65 s.", "r²SCAN single point with band energies, 3 runs (16 k-points, cell with vacuum): from 16 s (40 atoms, bands at 8 k-points) to 32 s (50 atoms, bands at 16 k-points) on 16 vCPUs, summing to 79 s.", "r²SCAN single point with band energies, 2 runs (10 atoms, bands at 1 k-point): 6 s (4×4×4 k-mesh) and 6 s (50 k-points) on 4 vCPUs (Intel Xeon).", "HSE06 single point with band energies (10 atoms, 4×4×4 k-mesh, bands at 5 k-points): 13 s on 16 vCPUs (AMD EPYC).", "HSE06 single point, 3 runs (30 atoms, 4 k-points, cell with vacuum): 14 to 15 s each on 16 vCPUs, summing to 43 s.", "Together these used 3.5 vCPU-hours.", "These runs were for 3 cuts of its faces together."]}}